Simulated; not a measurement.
{"formula": "Ag2InGa3", "space_group": "R-3m", "property": "relaxed structure and formation energy", "method": {"name": "r²SCAN", "program": "dft", "known_error": "On alloys and other crystals with few anions or none in our tests, it missed measured formation enthalpies by 0.05 eV per atom and volumes by 1.5% on average. Its competing phases and elements may have used any of our builds. Put on one zero, their energies agreed within 0.13 meV per atom in nine of ten, but about one magnetic run in fifty ended in another state."}, "notes": ["The hull is built from a list of measured and predicted phases of these elements, in the same method. Most of those were relaxed by a learned potential and then loosely by DFT, which in a few left the potential's cell as it was.", "In our tests the cohesive energies of 22 transition metals missed by 0.4 eV per atom on average, and a compound carries its elements' errors in proportion.", "The states at the Fermi level are averaged over about 0.1 eV.", "A label such as Ag1 counts that element's sites, in the structure's order.", "The formation energy is relative to fcc Ag, tetragonal In and α-Ga.", "Our list of phases has no other structure of this formula, so none was compared."], "values": {"formation_energy_eV_per_atom": 0.105, "energy_above_hull_meV_per_atom": 134, "cohesive_energy_eV_per_atom": 2.67, "band_gap_eV": 0.0, "states_at_fermi_level_per_eV_per_atom": 0.32, "unenhanced_sommerfeld_coefficient_mJ_per_K2_per_mol_of_atoms": 0.75, "density_g_per_cm3": 7.88, "volume_Å3_per_atom": 18.96, "magnetic_order": "none", "dimensions_of_bonding": 3, "is_polar": false, "nearest_neighbours_Å": {"Ag–Ga": 2.78, "In–Ga": 2.88}, "neighbours": {"Ag1": "6 Ga at 2.89 Å and 6 Ag at 3.16 Å [cuboctahedron]", "Ag2": "4 Ga at 2.78 Å, 2 In at 2.94 Å and 6 Ag at 3.16 Å [cuboctahedron]", "In": "9 Ga (3 at 2.88 and 6 at 3.17 Å) and 3 Ag at 2.94 Å [anticuboctahedron]", "Ga": "3 Ag (2 at 2.78 and 1 at 2.89 Å), 4 Ga (2 at 2.86 and 2 at 2.95 Å) and 3 In (1 at 2.88 and 2 at 3.17 Å)"}, "lowest_mixture_of_other_formulas": [{"formula": "Ga", "share_of_atoms": 0.5}, {"formula": "Ag3In", "space_group": "Pmmn", "share_of_atoms": 0.4, "formation_energy_eV_per_atom": -0.054, "structure_is_by_analogy": true}, {"formula": "AgIn2", "space_group": "Fm-3m", "share_of_atoms": 0.1, "formation_energy_eV_per_atom": -0.066, "structure_is_by_analogy": true}], "energy_above_that_mixture_meV_per_atom": 134}, "structure": {"cell": {"a": 6.319, "c": 19.738}, "sites": [["Ag", "3a", 0, 0, 0], ["Ag", "9e", 0.5, 0, 0], ["In", "6c", 0, 0, 0.2164], ["Ga", "18h", 0.1555, 0.8445, 0.5581]], "relaxed_in": "r²SCAN", "before_relaxation": {"source": "a calculated one from the Alexandria database", "space_group": "R-3m", "cell": {"a": 6.165, "c": 21.298}, "sites": [["Ag", "3a", 0, 0, 0], ["Ag", "9e", 0.5, 0, 0], ["In", "6c", 0, 0, 0.2186], ["Ga", "18h", 0.1605, 0.8395, 0.5582]]}}, "notes_on_the_results": {"notes": ["DFT reaches this structure both by itself and after a learned potential has taken the relaxation's first steps. No distortion of lower symmetry was looked for, except any that an order of spins or orbitals brings, so the crystal may be unstable against one.", "The AgIn₂ in the mixture lies 19 meV per atom below a measured form, which is in space group I4/mcm (COD 1509415).", "No lower state came from starting with parallel spins."]}, "run_times": {"relaxation_and_ground_state": ["The learned potential PET-MAD, first guess at the structure, which DFT may not use (12 atoms): 14 s on 4 vCPUs (AMD EPYC).", "r²SCAN single point, 6 runs (12 atoms): from 11 s (196 k-points, light settings) to 22 s (432 k-points) on 4 vCPUs (Intel Xeon), summing to 1.7 min.", "r²SCAN relaxation, 3 runs (12 atoms): from 10 s (108 k-points, 10 steps) to 19 s (432 k-points, 7 steps) on 16 vCPUs (AMD EPYC), summing to 41 s.", "r²SCAN relaxation (12 atoms, 108 k-points, 2 steps): 9 s on 4 vCPUs (Intel Xeon).", "r²SCAN single point with band energies (12 atoms, 200 k-points, bands at 111 k-points): 10 s on 16 vCPUs (AMD EPYC).", "Together these used 22 vCPU-minutes."]}}